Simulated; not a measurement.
{"series": "Si in place of Ir at the grain boundaries of IrAl (CsCl type)", "what_changes": "the boundary", "about": "These values are gathered from the members' own records, and the series may have further members that aren't given here. A pair of members is compared in the methods that have both. The methods disagree on it if two put it in opposite orders, each by more than any stated margin, and it's otherwise too close to tell if one is within that margin. Signs are counted likewise. A percentage is null where the mean size is within the margin. Agreement between methods doesn't show that they're right.", "quantities": [{"quantity": "segregation energy, in eV: the guest's lowest form at the boundary less its lowest in the bulk, so negative where it's bound", "methods_and_checks": ["r²SCAN relaxations, from a learned potential's search, with the other methods as single points on those structures, scaled to their own lattices. They're at 0 K, with one guest in a small periodic cell. A guest is kept to its named sort of site, in the bulk too, though it may prefer another. In our tests on 6 cases in conducting compounds, twice the area moved the lowest segregation energy by 0.03 eV on average (3% of the mean size, and at most 0.05 eV), and the change in the work of separation by 0.02 eV on average (2% of the mean size, and at most 0.03 eV). Harder searches on other potentials found a form over 0.05 eV lower, in the bulk or at the boundary, in 1 of 20 random cases, and on the faces in 1 of 20. The wider cells were of NiAl, RuAl and TiN, the searches were in those, ZrN and TaN, and neither had a silicide or an antisite. Too few measurements could be compared to pass or fail our segregation energies in conducting compounds. Against the only one, a loosely measured free energy in NiAl, r²SCAN bound the guest too strongly, by 438% of the measured size."], "members": [{"member": "Σ3 (112)[1-10] symmetric tilt boundary", "r²SCAN": -1.14, "PBEsol": -1.03, "RPBE": -0.99}, {"member": "Σ5 (310)[001] symmetric tilt boundary", "r²SCAN": -2.59, "PBEsol": -2.23, "RPBE": -2.23}, {"member": "Σ3 (111)[1-10] symmetric tilt boundary", "r²SCAN": -2.45, "PBEsol": -2.18, "RPBE": -2.07}], "agreement": {"margin": 0.05, "all methods": {"on_each_member's_sign": {"agree": 3, "disagree": 0}, "on_each_pair's_order": {"agree": 2, "disagree": 0, "too_close_to_tell": 1}}, "PBEsol against r²SCAN": {"on_each_member's_sign": {"agree": 3, "disagree": 0}, "on_each_pair's_order": {"agree": 2, "disagree": 0, "too_close_to_tell": 1}, "mean_difference": 0.247, "mean_absolute_difference_as_percent_of_the_mean_size": 12.0, "mean_absolute_difference_in_changes_between_members_as_percent_of_their_mean_size": 17.2}, "RPBE against r²SCAN": {"on_each_member's_sign": {"agree": 3, "disagree": 0}, "on_each_pair's_order": {"agree": 3, "disagree": 0}, "mean_difference": 0.297, "mean_absolute_difference_as_percent_of_the_mean_size": 14.4, "mean_absolute_difference_in_changes_between_members_as_percent_of_their_mean_size": 15.9}}}, {"quantity": "change in the ideal work of separation, in eV for each guest, when the boundary is parted into two free faces, with the guest in its lowest form on or just under either face", "methods_and_checks": ["r²SCAN relaxations, from a learned potential's search, with the other methods as single points on those structures, scaled to their own lattices. They're at 0 K, with one guest in a small periodic cell. A guest is kept to its named sort of site, in the bulk too, though it may prefer another. In our tests on 6 cases in conducting compounds, twice the area moved the lowest segregation energy by 0.03 eV on average (3% of the mean size, and at most 0.05 eV), and the change in the work of separation by 0.02 eV on average (2% of the mean size, and at most 0.03 eV). Harder searches on other potentials found a form over 0.05 eV lower, in the bulk or at the boundary, in 1 of 20 random cases, and on the faces in 1 of 20. The wider cells were of NiAl, RuAl and TiN, the searches were in those, ZrN and TaN, and neither had a silicide or an antisite. Too few measurements could be compared to pass or fail our changes to cohesion in conducting compounds. r²SCAN had the right sign for 0 of 2 guests that mechanical tests find to strengthen NiAl's boundaries, or for 2 of 2 with the guest left where the cut finds it. No other compound was checked."], "members": [{"member": "Σ3 (112)[1-10] symmetric tilt boundary", "r²SCAN": -3.45, "PBEsol": -3.24, "RPBE": -2.9}, {"member": "Σ5 (310)[001] symmetric tilt boundary", "r²SCAN": -1.2, "PBEsol": -1.21, "RPBE": -1.0}, {"member": "Σ3 (111)[1-10] symmetric tilt boundary", "note": "Relaxed again without the guest, the host of the form that the cut leaves ends in another form, 0.33 eV below the clean parted cell in r²SCAN. The guest's energies there count from that host. If it takes that form only once the guest has gone, they're too high by as much. In r²SCAN, on the faces, the cell without the guest is magnetic, which may be an artefact. So its faces are metastable, and the value of a guest that disturbs them is unsure by up to about 0.3 eV.", "r²SCAN": -2.87, "PBEsol": -2.87, "RPBE": -2.57}], "agreement": {"margin": 0.05, "all methods": {"on_each_member's_sign": {"agree": 3, "disagree": 0}, "on_each_pair's_order": {"agree": 3, "disagree": 0}}, "PBEsol against r²SCAN": {"on_each_member's_sign": {"agree": 3, "disagree": 0}, "on_each_pair's_order": {"agree": 3, "disagree": 0}, "mean_difference": 0.0667, "mean_absolute_difference_as_percent_of_the_mean_size": 2.9, "mean_absolute_difference_in_changes_between_members_as_percent_of_their_mean_size": 9.8}, "RPBE against r²SCAN": {"on_each_member's_sign": {"agree": 3, "disagree": 0}, "on_each_pair's_order": {"agree": 3, "disagree": 0}, "mean_difference": 0.35, "mean_absolute_difference_as_percent_of_the_mean_size": 14.0, "mean_absolute_difference_in_changes_between_members_as_percent_of_their_mean_size": 15.6}}}]}